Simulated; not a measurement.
{"formula": "C17H17NO", "space_group": "P2_1", "property": "spin–orbit splittings at the band edges", "method": {"name": "r²SCAN with spin–orbit coupling", "program": "dft", "known_error": "In our tests on 11 semiconductors with no atom heavier than tellurium, r²SCAN's split-off energies were typically 5% under the measured ones (in Carrier and Wei, arXiv:cond-mat/0403409), while its gaps are usually too narrow, and its spin splittings have had only one test against measurement (Sakano et al., arXiv:1205.3005)."}, "notes": ["The bands, and so the gap, were made self-consistent with spin–orbit coupling, with no atom moved.", "Coordinates of k are in the reciprocal axes of the conventional cell.", "The remaining notes are on the crystal's structure and ground state.", "In a crystal of molecules, the gap in r²SCAN+rVV10 was typically 35 to 45% narrower than by G₀W₀ in our tests."], "values": {"r²SCAN_gap_without_the_coupling_eV": 3.02, "r²SCAN_gap_with_the_coupling_eV": 3.02, "valence_top_at": "zone-boundary point k = (0, 0, 0.5)", "conduction_bottom_at": "Γ", "valence_spin_splitting_meV": 0, "valence_spin_splitting_coefficient_α_eV_Å": "under 0.05", "conduction_spin_splitting_meV": 0, "conduction_spin_splitting_coefficient_α_eV_Å": "under 0.05"}, "structure": {"cell": {"a": 7.26, "b": 4.755, "c": 18.765, "beta": 90.58}, "sites": [["C", "2a", -0.0091, 0, 0.1811], ["C", "2a", 0.0203, 0.1675, 0.9173], ["C", "2a", 0.0484, 0.2328, 0.3589], ["C", "2a", 0.103, 0.6377, 0.7567], ["C", "2a", 0.1019, 0.3005, 0.8585], ["C", "2a", 0.1195, 0.1026, 0.4245], ["C", "2a", 0.1552, 0.7367, 0.0632], ["C", "2a", 0.173, 0.0775, 0.1615], ["C", "2a", 0.2183, 0.2506, 0.4727], ["C", "2a", 0.2547, 0.9451, 0.1011], ["C", "2a", 0.2745, 0.2865, 0.1984], ["C", "2a", 0.2901, 0.1362, 0.538], ["C", "2a", 0.3972, 0.2831, 0.5835], ["C", "2a", 0.4332, 0.0272, 0.0801], ["C", "2a", 0.4471, 0.3626, 0.1762], ["C", "2a", 0.4736, 0.173, 0.6516], ["C", "2a", 0.4727, 0.7329, 0.8833], ["H", "2a", -0.0186, 0.8415, 0.3226], ["H", "2a", 0.0908, 0.8665, 0.7593], ["H", "2a", 0.0955, 0.0094, 0.9472], ["H", "2a", 0.0906, 0.8809, 0.4324], ["H", "2a", 0.2199, 0.6307, 0.0187], ["H", "2a", 0.2499, 0.586, 0.7593], ["H", "2a", 0.2422, 0.2475, 0.8444], ["H", "2a", 0.2143, 0.3931, 0.2437], ["H", "2a", 0.2468, 0.4709, 0.4616], ["H", "2a", 0.2534, 0.92, 0.5508], ["H", "2a", 0.3356, 0.7939, 0.8997], ["H", "2a", 0.3755, 0.6632, 0.3494], ["H", "2a", 0.4333, 0.4982, 0.5695], ["H", "2a", 0.421, -0.0372, 0.6634], ["H", "2a", 0.4396, 0.3137, 0.6958], ["H", "2a", 0.4944, 0.9236, 0.0344], ["H", "2a", 0.479, 1.0269, 0.7956], ["O", "2a", 0.0578, 0.4902, 0.3474], ["N", "2a", -0.0277, 0.0513, 0.3117]], "relaxed_in": "r²SCAN+rVV10", "starting_structure": "a measured one from the Crystallography Open Database"}, "ground_state": {"method": "r²SCAN+rVV10", "program": "dft", "energy_above_hull_meV_per_atom": 154, "magnetic_order": "none"}, "notes_on_the_results": {"notes": ["Without the coupling, neither edge is a threefold level that lies clear of the other bands, so no split-off energy is given.", "Spins at the valence edge: the band's two branches lie within 1 meV of each other. Near the zone-boundary point k = (0, 0, 0.5) they have no splitting that is linear in k, or one with a coefficient under 0.05 eV Å.", "Spins at the conduction edge: the band's two branches lie within 1 meV of each other. Near Γ they have no splitting that is linear in k, or one with a coefficient under 0.05 eV Å.", "The remaining notes are on the crystal's structure and ground state.", "Its volume ends 7% smaller than in the measured structure from which it began. The calculation leaves out thermal and zero-point expansion."]}, "run_times": {"this_property": ["r²SCAN single point, 2 runs (72 atoms): 9 s (16 k-points) and 57 s (70 k-points) on 16 vCPUs.", "r²SCAN single point with band energies, 2 runs (72 atoms, 16 k-points): 18 s (bands at 45 k-points) and 23 s (bands at 16 k-points) on 16 vCPUs.", "r²SCAN+SOC single point with band energies (72 atoms, 16 k-points, with a search for the band edges over many further k-points): 3.4 min on 16 vCPUs (Intel Xeon).", "Together these used 83 vCPU-minutes."]}}